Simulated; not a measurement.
{"formula": "UO2Cl2", "space_group": "Pnma", "property": "point defect", "of": {"defect": "interstitial H"}, "method": {"name": "r²SCAN supercell at one k-point, searched from several starting structures in PBEsol, corrected for its size, and set against HSE06's band edges", "program": "VASP 6.6.1, with our DFT code for the band edges and the permittivity, and pydefect 0.10.1 for the correction"}, "notes": ["Charges from +1 to −1 were calculated, in a supercell of 60 atoms whose images lie 10.3 Å apart. There, at one mean-value k-point, away from Γ, VASP relaxed twelve defect structures with PBEsol, and then, with r²SCAN, the best at each charge that the defect held. A relaxation stops, often at its first step in the second functional, once it is predicted to gain under 4 meV more in the first or 8 meV in the second, and that gain is counted. One that runs out of steps may have up to 50 meV left. The size correction (after Kumagai and Oba) uses a static permittivity of 5.3 to 14.3 by axis.", "Only its likeliest places were calculated, so a lower one may have been missed. Only the nearest neighbours are listed, so longer bonds may be left out. HSE06 often makes so wide a gap too narrow, by a few tenths of an eV or, in the widest, by over 2 eV, so levels may lie further from one edge or both than is given, and one just inside the true gap may be missed. The edges' error also passes into the formation energies of charged states, and of those with a shallow or localised carrier.", "The remaining notes are on the crystal's structure and ground state.", "Where empty 5f levels set the gap, that in r²SCAN can be far narrower than a hybrid functional's, and we haven't tested it against measurement.", "With spin–orbit coupling a gap in r²SCAN is usually too narrow, so it needn't be nearer the real one than the gap without."], "caution": "Some of these results are doubtful; see the notes after them.", "values": {"host_band_gap_eV": 3.43, "stable_charges": [1, 0], "transition_levels": [{"charges": "+1/0", "above_valence_band_eV": 1.63, "below_conduction_band_eV": 1.8}], "formation_energy_with_fermi_level_at_valence_band_top_eV": {"+1": -1.46, "0": 0.17}, "formation_energy_with_fermi_level_in_mid_gap_eV": 0.17, "growth_for_these_energies": {"chemical_potentials_from_elements_at_0_K_eV": {"H": -0.77}, "in_equilibrium_with": ["solid (H₃O)Cl·2H₂O from the Materials Project", "solid U₂O₃Cl₄ from our own calculations", "solid UO₂Cl (structure by analogy)"]}, "unpaired_electrons": {"+1": 0, "0": 1}, "capture_of_a_carrier": {"charge_before": 1, "captures": "electron", "zero_phonon_line_eV": 1.8, "relaxation_energy_eV": 0.58, "mean_phonon_energy_meV": 51, "huang_rhys_factor": 11.4, "classical_barrier_to_nonradiative_capture_eV": 0.64, "emission_peak_if_radiative_eV": 1.22, "emission_width_at_300_K_eV": 0.47}}, "structure": {"cell": {"a": 5.792, "b": 8.471, "c": 8.79}, "sites": [["U", "4c", 0.0665, 0.25, 0.0699], ["O", "4c", 0.2999, 0.25, 0.9449], ["O", "4c", 0.3334, 0.25, 0.2908], ["Cl", "8d", 0.1824, 0.558, 0.1256]], "relaxed_in": "r²SCAN", "starting_structure": "a measured one from the Crystallography Open Database"}, "ground_state": {"method": "r²SCAN", "program": "our DFT code", "energy_above_hull_meV_per_atom": 0, "magnetic_order": "none"}, "notes_on_the_results": {"notes": ["Aligned by the mean electrostatic potential, HSE06's valence-band top lies 0.46 eV below r²SCAN's, and its conduction-band bottom 0.84 eV above r²SCAN's, whose gap is 2.14 eV with the supercell's settings. These values leave out spin–orbit coupling, which narrows the ground state's gap by 0.34 eV. Unless it is said below, a deep level stays put while those edges move, so its depth changes by that edge's shift.", "At a charge of +1, it has 1 O at 1.00 Å. At a charge of 0, with one unpaired electron and 89% of the atoms' spin on one U, it has 1 O at 0.97 Å.", "By these energies the crystal can't form from Cl₂ and O₂ at 1000 K and 1 bar (−1.20 eV for Cl and −1.10 eV for O), so the growth that needs the least of those gases is taken, whether or not it is the best. From H₂ gas at 1000 K and 1 bar, whatever else that would form, H⁺ costs −1.52 eV with the Fermi level at the valence-band top.", "At a charge of +1 the defect can capture an electron from the conduction-band bottom, which frees 1.80 eV. The atoms then move, by 2.4 amu^½ Å in mass-weighted distance, and give 0.58 eV to phonons, so the emission peaks at 1.22 eV. Of that relaxation, 0.19 eV is the correction for the cell's size, mostly for the ions' polarisation beyond it. The motion and its forces are only those within the cell. By the forces that set off that motion, the phonons' mean energy is 51 meV, and so the Huang–Rhys factor is 11. That makes the band 0.41 eV wide at half its height in the cold, and 0.47 eV at 300 K. The two states' parabolas cross 0.64 eV up, which is the classical barrier to capture without light. Any error in HSE06's gap passes into these energies. Stiff modes rule the phonons' mean energy, so the Huang–Rhys factor is a lower bound. The electron is taken from its band's edge, though by this method it first traps itself in this crystal, by 0.50 eV, which would lower the zero-phonon line by as much. In our tests in GaN, this method's emission peaks were 0.15 to 0.9 eV too low.", "Much of the conduction-band bottom lies on U, whose 5f levels r²SCAN misplaces, so the defect's levels are less sure than usual. In r²SCAN the lowest state at a charge of −1 came from the proton's own structure. From +1 to that state the H stays bonded to O, and the highest filled orbital then has its largest share, 42%, on one U.", "With the Fermi level at the valence-band top, the formation energy is 5.02 eV at a charge of −1. By these runs that charge is never stable, and in a larger cell the defect may not keep it.", "Steam and hydrogen's other gaseous compounds are counted only as solids at 0 K, so in a crystal that hydrogen reduces easily the true formation energy is higher. With the Fermi level less than 1.46 eV above the valence-band top its energy is below zero, so it would form until it had pushed the Fermi level back."], "on_the_method": {"known_error": "This sort of defect wasn't checked systematically, but donors' levels deeper than 0.1 eV were 0.4 eV from measured ones on average, and anion vacancies' 0.6 eV; formation energies were 0.5 eV off for Schottky and Frenkel pairs, nearly all in halides, and a like calculation of neutral oxygen vacancies was 0.8 eV off."}}, "run_times": {"this_property": ["Our DFT code, r²SCAN single point (20 atoms, 24 k-points): 41 s on 4 vCPUs (AMD EPYC).", "Our DFT code, HSE06 single point with band energies (20 atoms, 36 k-points, bands at 3 k-points): 5.5 min on 16 vCPUs (Intel Xeon).", "Our DFT code, r²SCAN single point with band energies (20 atoms, 54 k-points, bands at 4 k-points): 10 s on 4 vCPUs (AMD EPYC).", "Our DFT code, r²SCAN DFPT Γ-point phonons, permittivity and Born charges with their ground state (20 atoms, 54 k-points, 96-point k-mesh for the field's response in a reduced basis): 18 min on 16 vCPUs (Intel Xeon).", "pydefect, finite-size charge corrections, 14 runs: 2 s each on 4 vCPUs, summing to 28 s.", "Its runs, timed or not, include those on the perfect crystal, and any on an element, but not those behind its hull of competing phases."]}}